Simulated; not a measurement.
{"formula": "SrSc2MgAu4", "space_group": "R-3m", "property": "optical response and colour of a metal", "method": {"name": "r²SCAN", "program": "dft", "known_error": "In our tests on 21 metals, its reflectance near 633 nm missed the measured one by 4 percentage points in the median, but by 19 to 28 in copper, TiN and AuAl₂, and in an earlier test by 38 in VN."}, "notes": ["The spectrum is that of independent particles, without local fields or spin–orbit coupling. The free electrons' damping isn't calculated, but taken as 0.1 eV. The transitions between bands are smeared by 0.1 eV, and their lifetimes, which would smooth peaks and dips, are left out.", "A reflectance is a flat surface's at normal incidence, and the colour is that of its mirror reflection in daylight. They and ε are means over polarisations. The film is free-standing and has that mean ε, and the sunlight is AM1.5G. The sphere is far smaller than the wavelength, and a value for a range is a mean over photon energy.", "r²SCAN puts the filled d bands of Au too high, so any transitions from them begin too low, in a true metal by some tenths of an eV.", "The lowest plasmon is taken as the first energy at which ε₁ rises through zero with an ε₂ under 2, or under 5 if that zero is sharp. The strongest peak of energy loss can lie far higher. Over 8 eV ε₁ often grazes zero, so the plasmon can be many eV wide, and another zero could have counted. Its energy hasn't been tested against measurement."], "values": {"unscreened_plasma_energy_of_free_electrons_eV": 3.31, "least_unscreened_plasma_energy_over_polarisations_eV": 3.23, "polarisation_of_plasmon_and_onset": "none, as they are those of the mean ε", "lowest_plasmon_eV": 11.48, "interband_onset_eV": null, "reflectance_percent": {"450 nm": 46, "550 nm": 57, "633 nm": 65, "650 nm": 67}, "permittivity_at_633_nm": {"ε1": -8.7, "ε2": 10}, "interband_ε2": {"0.5 eV": 80, "0.75 eV": 54, "1 eV": 48, "1.25 eV": 43, "1.5 eV": 21, "2 eV": 9.8, "3 eV": 6.4, "5 eV": 7.1}, "plasmonic_quality_−ε1/ε2_at_633_nm": 0.86, "colour_CIELAB": {"L*": 81, "a*": 1, "b*": 11, "C*": 11}, "sunlight_absorbed_by_an_opaque_piece_percent": 35, "daylight_through_a_10_nm_film_percent": 41, "width_of_hyperbolic_range_eV": 0.0, "absorption_of_a_small_sphere_in_water_um2_per_um3": {"400 to 700 nm": 32, "700 to 1350 nm": 3.9}, "mean_interband_ε2_from_800_to_2500_nm": 46}, "structure": {"cell": {"a": 4.693, "c": 27.539}, "sites": [["Sr", "3a", 0, 0, 0], ["Sc", "6c", 0, 0, 0.2348], ["Mg", "3b", 0, 0, 0.5], ["Au", "6c", 0, 0, 0.1305], ["Au", "6c", 0, 0, 0.4017]], "relaxed_in": "r²SCAN", "starting_structure": "a calculated one from the Alexandria database"}, "ground_state": {"method": "r²SCAN", "program": "dft", "energy_above_hull_meV_per_atom": 70, "magnetic_order": "none"}, "notes_on_the_results": {"notes": ["The free electrons' plasma energy is 3.31 eV (3.3 across c and 3.2 along c). The mean ε₁ first rises through zero at 3.85 eV, but with an ε₂ of 4.3 that is too damped to count as a plasmon. With such a loss a zero counts only if its width is under a fifth of its energy, and this one's width is 2.49 eV. The lowest zero that is sharp, or has little loss, is the plasmon at 11.48 eV. By axis, the lowest plasmons are: none under 8 eV (a zero at 3.36 eV is too damped) across c and 3.99 eV (a zero at 0.67 eV is too damped) along c.", "Up to 8 eV, the mean ε₂ of the transitions between bands has a local peak of 8.3 at 4.8 eV. It is already over 1 at 0.3 eV, the lowest energy that is looked at, so no onset is given. A clear window, in which it stays under 1 just above the plasmon, is looked for only where the plasmon lies under 5 eV.", "At 633 nm, depending on the polarisation, it reflects 63% across c and 68% along c, a contrast of 4 points by the unrounded values.", "Between 0.5 and 5 eV, a small sphere of it in water absorbs with its most prominent peak at 3.72 eV, where its cross-section for each volume is 65 μm² per μm³ and ε is −1.9 + 3.4i for the polarisation that absorbs most. The sphere's plasmon needs ε₁ near −3.5 and a small ε₂.", "From 3.36 eV to 3.99 eV, ε₁ is negative for one polarisation and positive for another, and that is the widest of several such stretches. But to count as hyperbolic it has to be larger in size than ε₂ in both, and no such range is 0.05 eV wide. Within that stretch it comes nearest at 3.95 eV, where ε is 0.64 + 4.8i across c and −0.35 + 2.7i along c."]}, "run_times": {"this_property": ["r²SCAN single point with independent-particle optics (8 atoms, 392 k-points, 125 bands, k·p interpolation between the k-points): 2.5 min on 4 vCPUs (Intel Xeon)."]}}